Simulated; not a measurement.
{"series": "Reduction of Mo(VI) with n × chloride, at a net charge of −1, to Mo(V), with a proton for each electron", "what_changes": "the number of ligands, n", "about": "These values are gathered from the members' own records, and the series may have further members that aren't given here. A pair of members is compared in the methods that have both. The methods disagree on it if two put it in opposite orders, each by more than any stated margin, and it's otherwise too close to tell if one is within that margin. Signs are counted likewise. A percentage is null where the mean size is within the margin. Agreement between methods doesn't show that they're right.", "quantities": [{"quantity": "standard potential against the hydrogen electrode, in V, with 12 outer waters", "methods_and_checks": ["Single points in def2-TZVPD and SMD water, with any CCSD(T) in a local approximation (DLPNO) and near its basis limit, on B3LYP-D4's structures and vibrations of the lowest forms that a learned potential proposed, at 25 °C. Any CCSD(T) has ωB97M-V's outer waters. All methods share their arrangements, which scatter by about 6 kJ/mol a solute, so small differences between members may be chance. Against 76 potentials that were measured, or follow from measured constants, ωB97M-V's values with 12 outer waters were 0.20 V off on average (34% of their mean size), with a mean error of +0.12. The other methods' average misses were: PBE0-D3(BJ) 0.19, r²SCAN-D4 0.31, CCSD(T) 0.08 (on 12). Between like-charged cases that differ only in the ion or the ligand, the 104 changes were off by 35% of their measured mean size, and 96% of the 83 of 0.2 V or more had the right sign. Within one oxidation state, the 46 changes were off by 14% of their measured mean size, and 100% of the 35 of 0.2 V or more had the right sign. The check of ωB97M-V, whose marks were 0.3 V, 50% and 85%, was passed."], "members": [{"member": "n = 1", "note": "[MoO₃Cl]⁻ + 2 H₂O + H⁺ + e⁻ ⇌ [MoOCl(OH)₃(H₂O)]⁻.", "ωB97M-V": 0.44, "PBE0-D3(BJ)": 0.09, "r²SCAN-D4": -0.07}, {"member": "n = 2", "note": "[MoO₂Cl₂(OH)(H₂O)]⁻ + H⁺ + e⁻ ⇌ [MoOCl₂(OH)₂(H₂O)]⁻.", "ωB97M-V": 0.54, "PBE0-D3(BJ)": 0.36, "r²SCAN-D4": 0.01}], "agreement": {"margin": 0.05, "all methods": {"on_each_member's_sign": {"agree": 0, "disagree": 1, "too_close_to_tell": 1}, "on_each_pair's_order": {"agree": 1, "disagree": 0}}, "PBE0-D3(BJ) against ωB97M-V": {"on_each_member's_sign": {"agree": 2, "disagree": 0}, "on_each_pair's_order": {"agree": 1, "disagree": 0}, "mean_difference": -0.265, "mean_absolute_difference_as_percent_of_the_mean_size": 54.1, "mean_absolute_difference_in_changes_between_members_as_percent_of_their_mean_size": 170.0}, "r²SCAN-D4 against ωB97M-V": {"on_each_member's_sign": {"agree": 0, "disagree": 1, "too_close_to_tell": 1}, "on_each_pair's_order": {"agree": 1, "disagree": 0}, "mean_difference": -0.52, "mean_absolute_difference_as_percent_of_the_mean_size": 106.1, "mean_absolute_difference_in_changes_between_members_as_percent_of_their_mean_size": 20.0}}}, {"quantity": "standard potential against the hydrogen electrode, in V, with no outer waters", "methods_and_checks": ["Single points in def2-TZVPD and SMD water, with any CCSD(T) in a local approximation (DLPNO) and near its basis limit, on B3LYP-D4's structures and vibrations of the lowest forms that a learned potential proposed, at 25 °C. Each species' form was chosen by ωB97M-V, allowing for outer waters, and so needn't be its lowest without them, or in another method. Against 76 potentials that were measured, or follow from measured constants, ωB97M-V's values with no outer waters were 0.47 V off on average (83% of their mean size), with a mean error of +0.43. The other methods' average misses were: PBE0-D3(BJ) 0.36, r²SCAN-D4 0.27, LC-ωPBE-D3(BJ) 0.44, CCSD(T) 0.29 (on 12). Between like-charged cases that differ only in the ion or the ligand, the 104 changes were off by 29% of their measured mean size, and 99% of the 83 of 0.2 V or more had the right sign. Within one oxidation state, the 46 changes were off by 18% of their measured mean size, and 100% of the 35 of 0.2 V or more had the right sign. The check of ωB97M-V, whose marks were 0.3 V, 50% and 85%, was missed."], "members": [{"member": "n = 1", "note": "[MoO₃Cl]⁻ + 2 H₂O + H⁺ + e⁻ ⇌ [MoOCl(OH)₃(H₂O)]⁻.", "ωB97M-V": 0.05, "PBE0-D3(BJ)": -0.2, "r²SCAN-D4": -0.42, "LC-ωPBE-D3(BJ)": 0.09}, {"member": "n = 2", "note": "[MoO₂Cl₂(OH)(H₂O)]⁻ + H⁺ + e⁻ ⇌ [MoOCl₂(OH)₂(H₂O)]⁻.", "ωB97M-V": 0.49, "PBE0-D3(BJ)": 0.37, "r²SCAN-D4": 0.03, "LC-ωPBE-D3(BJ)": 0.57}], "agreement": {"margin": 0.05, "all methods": {"on_each_member's_sign": {"agree": 0, "disagree": 1, "too_close_to_tell": 1}, "on_each_pair's_order": {"agree": 1, "disagree": 0}}, "PBE0-D3(BJ) against ωB97M-V": {"on_each_member's_sign": {"agree": 1, "disagree": 0, "too_close_to_tell": 1}, "on_each_pair's_order": {"agree": 1, "disagree": 0}, "mean_difference": -0.185, "mean_absolute_difference_as_percent_of_the_mean_size": 68.5, "mean_absolute_difference_in_changes_between_members_as_percent_of_their_mean_size": 29.5}, "r²SCAN-D4 against ωB97M-V": {"on_each_member's_sign": {"agree": 0, "disagree": 0, "too_close_to_tell": 2}, "on_each_pair's_order": {"agree": 1, "disagree": 0}, "mean_difference": -0.465, "mean_absolute_difference_as_percent_of_the_mean_size": 172.2, "mean_absolute_difference_in_changes_between_members_as_percent_of_their_mean_size": 2.3}, "LC-ωPBE-D3(BJ) against ωB97M-V": {"on_each_member's_sign": {"agree": 1, "disagree": 0, "too_close_to_tell": 1}, "on_each_pair's_order": {"agree": 1, "disagree": 0}, "mean_difference": 0.06, "mean_absolute_difference_as_percent_of_the_mean_size": 22.2, "mean_absolute_difference_in_changes_between_members_as_percent_of_their_mean_size": 9.1}}}]}